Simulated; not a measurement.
{"formula": "TlAg2UCl8", "space_group": "P-1", "property": "relaxed structure and formation energy", "method": {"name": "r²SCAN+U (U = 1 eV on uranium)", "program": "dft", "known_error": "On oxides and halides of Ce and uranium in our tests, it missed measured formation enthalpies by 0.04 eV per atom on average."}, "notes": ["A learned potential took the relaxation's first steps, and DFT finished it. No distortion of lower symmetry was looked for, except any that an order of spins or orbitals brings, so the crystal may be unstable against one.", "The values with spin–orbit coupling rest on a further run, with no atom moved and the spins started along c. All the others leave it out.", "The hull is built from a list of measured and predicted phases of these elements, in the same method. Most of those were relaxed by a learned potential and then loosely by DFT, which in a few left the potential's cell as it was.", "The energies of the metals with a U, and of O₂, F₂ and Cl₂, each have a shift that is fitted to measured formation enthalpies.", "A label such as Cl1 counts that element's sites, in the structure's order.", "Our list of phases has no other structure of this formula, so none was compared.", "The moments on uranium are the spins alone, without the orbital moment, which opposes the spin and is usually as large or larger. The real moments on uranium, and their order, may be quite different, or they may vanish.", "Uranium has no stable isotope, so this crystal is radioactive.", "The formation energy isn't corrected for spin–orbit coupling.", "In our tests on UO₂, CeO₂ and CeF₃, the gap in r²SCAN+U was about 1 to 3 eV too narrow (against the measured gaps in Chen and Kaltsoyannis, J. Phys. Chem. C 126, 11426, 2022; Lukens et al., Chemical Science, 2023; and Itoh et al., Journal of Luminescence, 2009).", "With spin–orbit coupling a gap in r²SCAN+U is usually too narrow, so it needn't be nearer the real one than the gap without.", "r²SCAN+U can choose the wrong magnetic order, or give one to a crystal that really has none."], "caution": "Some of these results are doubtful; see the notes after them.", "values": {"formation_energy_eV_per_atom": -1.304, "energy_above_hull_meV_per_atom": 54, "band_gap_eV": 0.59, "gap_is_direct": false, "least_direct_gap_eV": 0.65, "density_g_per_cm3": 4.2, "volume_Å3_per_atom": 31.04, "magnetic_order": "ferromagnetic", "kind_of_order_is_decided_in_this_method": false, "net_moment_μB_per_formula_unit": 1.0, "band_gap_with_spin_orbit_eV": 0.47, "dimensions_of_bonding": 3, "is_polar": false, "nearest_neighbours_Å": {"Ag–Cl": 2.49, "U–Cl": 2.52, "Tl–Cl": 3.11}, "neighbours": {"Tl": "6 Cl (2 at 3.11, 2 at 3.31 and 2 at 3.40 Å) [2 more Cl at 4.04 Å]", "Ag": "4 Cl at 2.49 to 2.86 Å [AgCl₄, with angles of 91 to 155°]", "U": "6 Cl (2 at 2.52, 2 at 2.56 and 2 at 2.57 Å) [UCl₆ octahedron]", "Cl1": "1 U at 2.57 Å, 1 Ag at 2.86 Å and 1 Tl at 3.40 Å", "Cl2": "1 U at 2.52 Å and 1 Tl at 3.31 Å", "Cl3": "1 Ag at 2.52 Å and 1 U at 2.56 Å", "Cl4": "2 Ag at 2.49 and 2.61 Å (83° apart) and 1 Tl at 3.11 Å"}, "shortest_distances_of_other_pairs_Å": {"Ag–Ag": 3.37, "Ag–U": 3.89}, "lowest_mixture_of_other_formulas": [{"formula": "TlUCl6", "space_group": "C2/m", "share_of_atoms": 0.667, "formation_energy_eV_per_atom": -1.723, "structure_is_from": "Alexandria"}, {"formula": "AgCl", "space_group": "Fm-3m", "share_of_atoms": 0.333, "formation_energy_eV_per_atom": -0.63, "structure_is_from": "the Materials Project"}], "energy_above_that_mixture_meV_per_atom": 54}, "structure": {"cell": {"a": 6.267, "b": 6.942, "c": 9.302, "alpha": 110.74, "beta": 92.59, "gamma": 98.28}, "sites": [["Tl", "1a", 0, 0, 0], ["Ag", "2i", 0.4719, 0.326, 0.8171], ["U", "1b", 0, 0, 0.5], ["Cl", "2i", 0.0972, 0.7474, 0.2439], ["Cl", "2i", 0.1524, 0.8021, 0.649], ["Cl", "2i", 0.3636, 0.2395, 0.5337], ["Cl", "2i", 0.4627, 0.2663, 0.065]], "relaxed_in": "r²SCAN+U (U = 1 eV on uranium)", "before_relaxation": {"source": "a calculated one from the Alexandria database", "space_group": "P-1", "cell": {"a": 6.44, "b": 7.313, "c": 9.414, "alpha": 109.37, "beta": 92.05, "gamma": 97.45}, "sites": [["Tl", "1a", 0, 0, 0], ["Ag", "2i", 0.4738, 0.3525, 0.8195], ["U", "1b", 0, 0, 0.5], ["Cl", "2i", 0.134, 0.7869, 0.2561], ["Cl", "2i", 0.1664, 0.8214, 0.6503], ["Cl", "2i", 0.3331, 0.2527, 0.5448], ["Cl", "2i", 0.4324, 0.2687, 0.0569]]}}, "notes_on_the_results": {"notes": ["The lowest orders that were compared lie within 1 meV per magnetic atom of each other, so in this method the crystal would order only below about 10 K, if at all, unless other pairs of spins couple more strongly.", "Through its 6 Cl, Tl shares edges with 2 U, and corners with 6 Ag. Through its 4 Cl, Ag shares an edge with 1 Ag, and corners with 3 Tl and 2 U. Through its 6 Cl, U shares edges with 2 Tl, and corners with 4 Ag.", "The formation energy is relative to hcp Tl, fcc Ag, uranium's fitted energy and Cl₂'s fitted energy.", "The magnetic order is undecided, since the lowest states are too close to rank with confidence.", "Occupations of the f shells' natural orbitals, out of 1 for each spin, with U = 1 eV on uranium: U, majority 1.00, 0.28, 0.25, 0.24, 0.10, 0.08, 0.07 and minority 0.17, 0.15 × 2, 0.09, 0.07 × 2, 0.00. These 5f orbitals are found without spin–orbit coupling, which would mix them, so the real states are combinations of them.", "The electrons with a U may settle in several states, and this is the lowest that a search found in this cell.", "The band gap is indirect, from the zone-boundary point k = (0.5, 0, 0) to the zone-boundary point k = (0, 0.5, 0). Both edges of the gap belong to the majority spin. The least direct gap within one spin lies at the zone-boundary point k = (0.5, 0, 0). Here k is in the reciprocal axes of the conventional cell.", "Spin–orbit coupling changes the gap by at most a third, and on average narrows the direct gaps by under a third of the least one, so the bands are taken not to be inverted by it."]}, "run_times": {"relaxation_and_ground_state": ["The learned potential PET-OMat, first guess at the structure, which DFT may not use (12 atoms): 8 s on 4 vCPUs (AMD EPYC).", "r²SCAN+U single point, 5 runs (12 atoms): from 35 s (18 k-points, spin-polarised, light settings) to 86 s (24 k-points, spin-polarised) on 4 vCPUs (Intel Xeon), summing to 4.8 min.", "r²SCAN+U single point, 15 runs (spin-polarised): from 29 s (12 atoms, 72 k-points, light settings) to 76 s (12 atoms, 144 k-points) on 16 vCPUs (Intel Xeon), summing to 12 min.", "r²SCAN+U search for the lowest filling of the orbitals, 2 runs (12 atoms, spin-polarised, light settings): 30 s (12 k-points) and 2.6 min (8 k-points) on 4 vCPUs (Intel Xeon).", "r²SCAN+U relaxation, 5 runs (spin-polarised): from 90 s (12 atoms, 60 k-points, 2 steps) to 10 min (12 atoms, 60 k-points, 27 steps) on 16 vCPUs, summing to 22 min.", "r²SCAN+U single point with band energies, 3 runs (12 atoms, spin-polarised): from 33 s (40 k-points, bands at 20 k-points) to 2.5 min (144 k-points, bands at 54 k-points) on 16 vCPUs (Intel Xeon), summing to 5.3 min.", "r²SCAN+U+SOC single point with band energies, 2 runs (12 atoms, 40 k-points): 3.7 min (bands at 20 k-points) and 14 min (with a search for the band edges over many further k-points) on 16 vCPUs (Intel Xeon).", "Together these used 16 vCPU-hours."]}}